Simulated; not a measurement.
{"material": "amorphous Hf₃₁Ta₂₆Sr₂₃Si₂₀ oxide", "family": "amorphous high-κ oxides", "design": {"base": "Ta", "second": "Sr", "second_percent": 23, "third": "Si", "third_percent": 20, "fourth": "Hf", "fourth_percent": 31, "nitrogen": 0}, "nominal_atomic_percent": {"Hf": 10.69, "O": 65.52, "Si": 6.9, "Sr": 7.93, "Ta": 8.97}, "method": "One cell of this glass, which learned potentials quenched from the melt and DFT then relaxed. One cell's values scatter about the glass's. Springs kept the hot anions from pairing. So fast a quench leaves more disorder than a real glass has, and the composition may really crystallise or unmix. VASP then calculated the cells in r²SCAN+rVV10 at one k-point, without spin. A cell counts as relaxed if no force is over 0.15 eV/Å. A learned potential proposes how the ions follow a strain or a field, and directions in which it slides are pinned. That can leave one cell's modulus a fifth too high. The moduli are Voigt's averages, an upper bound. Neighbours are counted within 1.32 times the cation's usual distance to its three nearest anions, and their means are over the cations. The mean bond length averages each kind of bond's median. The formation energy is from the elements' crystals and molecules, whose runs had their own cutoff and k-meshes, with no correction. The electrons' responses are plain r²SCAN's. The spectrum is of independent electrons on a finer mesh, with the empty bands raised by HSE06's shift. Tauc's line is fitted where α is 30,000 to 200,000 per cm, and no gap is given where it ends well below the cells' lowest transitions. The index is at 633 nm, from ε∞ in a finite field, with that spectrum's dispersion.", "check_against_measurements": {"summary": "Against measurements on dense films and bulk glasses of oxides and oxynitrides, this method's mean error, and its root-mean-square error in a change, were: density 1% low and 5% (45 cases); Young's modulus 18% low and 21% (29 cases); index 1% high and 3% (34 cases); dielectric constant κ 3% low and 37% (76 cases); Tauc gap 13% low and 23% (31 cases, and 1 with no value). Over amorphous materials of all sorts, they were 1% high and 2% for 50 bond lengths, and 1% high and 13% for 53 coordination numbers. No formation energy or thermal conductivity was compared.", "properties": {"density": {"bar": "met", "least_change_taken_as_resolved": "12%"}, "Young's modulus": {"bar": "missed, with an error in a change of 21% (23% among films), against a bar of 11% and 64% for predicting no change", "least_change_taken_as_resolved": "26%"}, "refractive index": {"bar": "missed, with an error in a change of 4.1% among films, against a bar of 3.5% and 19% for predicting no change", "least_change_taken_as_resolved": "7%"}, "dielectric constant κ": {"bar": "missed, with an error in a change of 37% (45% among films), against a bar of 15% and 90% for predicting no change", "least_change_taken_as_resolved": "57%"}, "Tauc gap": {"bar": "missed, with an error in a change of 23%, against a bar of 9% and 39% for predicting no change", "least_change_taken_as_resolved": "26%"}, "mean bond length": {"bar": "missed, with an error in a change of 2.7% among films, against a bar of 2% and 22% for predicting no change", "least_change_taken_as_resolved": "4%"}, "mean coordination number": {"bar": "missed, with an error in a change of 13% (15% among films), against a bar of 10% and 69% for predicting no change", "least_change_taken_as_resolved": "17%"}}}, "atoms_in_the_cell": {"Hf": 10, "O": 67, "Si": 7, "Sr": 8, "Ta": 10}, "density_g_per_cm3": 6.66, "youngs_modulus_gpa": 86.938, "mean_coordination": 5.771, "mean_bond_length_angstrom": 2.131, "formation_energy_ev_per_atom": -3.321, "bulk_modulus_gpa": 75.245, "shear_modulus_gpa": 33.248, "failures": [], "structure_from_the_learned_potential": {"cubic_cell_side_angstrom": 11.177, "positions_angstrom": {"Hf": [[8.925, 2.78, 8.0], [2.471, 0.215, 10.618], [9.699, 8.272, 5.596], [1.165, 2.835, 7.951], [4.997, 1.177, 4.93], [5.281, 1.538, 1.055], [6.558, 9.736, 6.673], [5.766, 9.937, 10.423], [3.37, 4.021, 10.063], [5.016, 1.373, 8.361]], "O": [[4.55, 3.461, 8.349], [3.689, 1.352, 6.73], [1.785, 10.123, 9.111], [10.757, 8.715, 1.48], [1.829, 7.448, 2.571], [4.018, 2.974, 4.381], [4.142, 5.805, 9.774], [4.577, 8.074, 1.638], [5.38, 10.25, 4.77], [2.145, 7.614, 10.961], [1.091, 1.01, 6.883], [4.659, 0.7, 2.925], [3.075, 8.024, 8.19], [8.462, 3.566, 5.958], [3.854, 9.912, 11.144], [8.61, 6.396, 5.523], [7.965, 6.599, 9.993], [5.973, 0.522, 6.807], [6.757, 1.953, 4.569], [5.451, 8.036, 6.722], [8.04, 10.211, 5.351], [2.051, 3.608, 6.267], [8.449, 3.137, 9.974], [6.506, 8.356, 3.243], [4.583, 3.297, 0.335], [6.796, 2.761, 7.988], [10.617, 2.873, 0.667], [2.103, 4.718, 0.378], [1.703, 4.395, 8.955], [4.333, 10.479, 8.622], [3.715, 5.819, 7.011], [9.28, 0.595, 10.919], [2.652, 10.034, 6.632], [0.351, 8.085, 4.67], [9.301, 1.354, 4.69], [10.932, 4.972, 4.828], [8.117, 4.81, 0.899], [5.582, 4.164, 6.056], [0.771, 0.838, 2.932], [3.609, 5.724, 4.385], [2.911, 1.838, 9.373], [3.303, 9.623, 3.16], [0.64, 0.77, 10.814], [6.268, 5.014, 2.655], [8.477, 3.571, 3.335], [5.616, 8.038, 9.587], [5.557, 0.871, 10.299], [1.34, 3.75, 2.674], [8.198, 8.414, 7.262], [9.288, 8.119, 3.621], [7.035, 10.043, 8.719], [2.675, 0.572, 4.657], [10.657, 5.278, 10.621], [3.089, 1.3, 1.128], [6.121, 10.592, 1.346], [7.555, 9.031, 11.022], [10.716, 5.817, 2.072], [10.735, 6.878, 6.928], [10.705, 3.416, 6.992], [10.398, 10.235, 6.043], [8.955, 0.882, 7.219], [10.652, 2.151, 9.163], [6.262, 5.577, 8.086], [1.788, 10.219, 1.247], [9.918, 8.64, 9.421], [9.11, 4.88, 8.264], [6.838, 2.528, 1.661]], "Si": [[9.183, 0.109, 5.804], [7.402, 3.974, 2.133], [8.19, 2.64, 4.648], [10.453, 1.647, 10.776], [2.427, 0.433, 6.233], [5.913, 4.08, 7.642], [3.009, 9.62, 8.198]], "Sr": [[10.676, 10.773, 8.574], [3.701, 4.485, 2.326], [6.394, 6.355, 4.791], [6.618, 6.917, 0.962], [8.937, 10.249, 1.523], [0.418, 2.641, 4.567], [0.866, 6.795, 9.159], [2.654, 7.916, 5.058]], "Ta": [[8.15, 8.371, 9.232], [3.649, 4.39, 5.656], [10.982, 7.559, 2.83], [2.428, 0.249, 2.647], [0.458, 4.399, 1.221], [9.921, 5.273, 6.271], [4.756, 6.876, 8.302], [8.899, 4.925, 10.233], [5.286, 9.666, 2.877], [2.727, 8.486, 1.214]]}}, "structure_relaxed_by_dft": {"cubic_cell_side_angstrom": 11.153, "positions_angstrom": {"Hf": [[8.904, 2.767, 7.99], [2.466, 0.228, 10.596], [9.698, 8.25, 5.582], [1.161, 2.825, 7.947], [4.98, 1.181, 4.924], [5.27, 1.542, 1.056], [6.535, 9.726, 6.639], [5.765, 9.923, 10.404], [3.355, 4.014, 10.035], [5.014, 1.374, 8.344]], "O": [[4.538, 3.453, 8.33], [3.678, 1.346, 6.721], [1.775, 10.1, 9.102], [10.75, 8.685, 1.455], [1.841, 7.412, 2.568], [3.997, 2.961, 4.343], [4.183, 5.781, 9.768], [4.578, 8.062, 1.649], [5.345, 10.23, 4.776], [2.168, 7.582, 10.928], [1.073, 1.0, 6.877], [4.65, 0.683, 2.917], [3.074, 7.997, 8.186], [8.426, 3.571, 5.954], [3.85, 9.892, 11.126], [8.597, 6.382, 5.499], [7.924, 6.582, 9.974], [5.964, 0.535, 6.786], [6.744, 1.943, 4.54], [5.43, 8.023, 6.706], [8.014, 10.215, 5.319], [2.047, 3.577, 6.256], [8.428, 3.12, 9.956], [6.498, 8.35, 3.256], [4.568, 3.292, 0.337], [6.785, 2.748, 7.982], [10.566, 2.856, 0.679], [2.094, 4.698, 0.37], [1.699, 4.41, 8.918], [4.322, 10.459, 8.609], [3.712, 5.793, 6.994], [9.249, 0.569, 10.863], [2.645, 10.008, 6.62], [0.37, 8.081, 4.655], [9.295, 1.366, 4.691], [10.943, 4.992, 4.823], [8.106, 4.803, 0.907], [5.564, 4.112, 6.026], [0.742, 0.823, 2.924], [3.614, 5.719, 4.37], [2.872, 1.857, 9.346], [3.283, 9.61, 3.151], [0.637, 0.779, 10.8], [6.252, 5.001, 2.661], [8.478, 3.57, 3.331], [5.619, 8.031, 9.56], [5.526, 0.873, 10.28], [1.339, 3.73, 2.665], [8.165, 8.408, 7.222], [9.276, 8.103, 3.606], [7.015, 10.03, 8.692], [2.669, 0.575, 4.644], [10.639, 5.266, 10.614], [3.082, 1.315, 1.125], [6.121, 10.574, 1.344], [7.55, 9.018, 10.993], [10.678, 5.792, 2.082], [10.709, 6.879, 6.918], [10.675, 3.404, 6.969], [10.381, 10.209, 6.036], [8.934, 0.873, 7.214], [10.632, 2.148, 9.144], [6.263, 5.567, 8.028], [1.779, 10.204, 1.226], [9.898, 8.59, 9.383], [9.105, 4.872, 8.252], [6.835, 2.52, 1.658]], "Si": [[9.17, 0.113, 5.793], [7.394, 3.965, 2.137], [8.174, 2.637, 4.642], [10.413, 1.639, 10.754], [2.412, 0.432, 6.221], [5.903, 4.061, 7.614], [2.999, 9.596, 8.186]], "Sr": [[10.645, 10.737, 8.586], [3.68, 4.503, 2.312], [6.374, 6.329, 4.798], [6.618, 6.906, 0.978], [8.927, 10.224, 1.535], [0.419, 2.641, 4.558], [0.833, 6.799, 9.152], [2.675, 7.893, 5.062]], "Ta": [[8.118, 8.348, 9.196], [3.636, 4.371, 5.636], [10.97, 7.535, 2.822], [2.411, 0.258, 2.638], [0.444, 4.382, 1.213], [9.905, 5.259, 6.265], [4.755, 6.858, 8.285], [8.876, 4.914, 10.218], [5.268, 9.652, 2.867], [2.725, 8.474, 1.205]]}}, "run_times": ["melt and quench on the learned potential PET-MAD-S 1.6 (with VASP's single points, to correct its pressure), 6 runs (98 to 102 atoms): 6,413 to 8,268 s each on 4 vCPUs (AMD EPYC).", "r²SCAN+rVV10 relaxation in VASP, 6 runs (98 to 102 atoms): 409 to 2,184 s each on 16 vCPUs (AMD EPYC, Intel Xeon).", "r²SCAN response to a field in VASP, 4 runs (98 to 102 atoms): 995 to 2,995 s each on 16 vCPUs (AMD EPYC, Intel Xeon).", "r²SCAN+rVV10 force constants in VASP, 4 runs (98 to 102 atoms): 769 to 1,602 s each on 16 vCPUs (AMD EPYC).", "r²SCAN+rVV10 elastic constants in VASP, 5 runs (98 to 102 atoms): 1,031 to 1,876 s each on 16 vCPUs (AMD EPYC).", "HSE06 levels in VASP, 4 runs (98 to 102 atoms): 220 to 429 s each on 16 vCPUs (AMD EPYC).", "r²SCAN optical spectrum in VASP, 4 runs (98 to 102 atoms): 550 to 794 s each on 16 vCPUs (AMD EPYC, Intel Xeon).", "r²SCAN response to a field in VASP (again, by damped steps, as the Born charges had missed their sum rule) (102 atoms): 1,980 s on 16 vCPUs (Intel Xeon).", "r²SCAN+rVV10 elastic constants in VASP, with no result: 1,473 s on 16 vCPUs (Intel Xeon)."]}